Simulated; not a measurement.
{"formula": "LiCoO2", "space_group": "R-3m", "property": "phonon spectrum", "method": {"name": "harmonic phonons by finite displacements in r²SCAN+U", "program": "The DFT code for the forces and phonopy 4.13 for the interpolation, with our own scripts for the force constants and sums", "known_error": "In our tests of r²SCAN on insulators without moments, the highest optical frequency at Γ, without any longitudinal shift, was typically 1.3% from the measured one (91 crystals) and the entropy at 298 K 1.2% (62), with nine in ten within about 6 and 4%, but one soft polar mode was 30% too low."}, "notes": ["The force constants are from frozen waves at 8 distinct wavevectors, on a superlattice that is at least 11 Å across.", "The LO–TO splitting is from Born charges and ε∞ found by perturbation theory with r²SCAN+U.", "The optical frequencies at Γ are without the shift of the longitudinal modes.", "The sums over the modes are given whether or not the crystal survives to each temperature, and leave out anharmonicity and thermal expansion.", "An instability between the calculated wavevectors could be missed, as could a weak one to a uniform strain.", "The Debye temperature is that of a Debye spectrum with the same mean frequency, and can lie far from the usual one, which rests on the sound waves.", "The dispersion's lines are in the reciprocal axes of the conventional cell, and run from Γ up to the wave that doubles the primitive cell. A point with * is interpolated, which is least sure for the lowest branches, and can make a real mode imaginary. At ζ = 0 the longitudinal modes have their shift for that direction.", "Wavevectors q are in the reciprocal axes of the conventional cell.", "The remaining notes are on the crystal's structure and ground state.", "In a compound of low-spin Fe, Co or Ni without moments, the gap in r²SCAN+U can be too wide as well as too narrow."], "structure": {"cell": {"a": 2.807, "c": 14.002}, "sites": [["Li", "3a", 0, 0, 0], ["Co", "3b", 0, 0, 0.5], ["O", "6c", 0, 0, 0.2398]], "relaxed_in": "r²SCAN+U (U = 2.3 eV on Co)", "starting_structure": "a measured one from the Crystallography Open Database"}, "values": {"has_imaginary_modes": false, "highest_frequency_cm-1": 712, "optical_frequencies_at_gamma_cm-1": [249, 249, 412, 505, 505, 559, 559, 614, 616], "highest_longitudinal_frequency_at_gamma_cm-1": 712, "frequencies_at_zone_boundary_cm-1": {"q = (0, 0, 3/2)": [88, 88, 171, 235, 235, 485, 501, 501, 563, 563, 680, 684], "q = (0, 1/2, 1)": [273, 284, 302, 354, 417, 456, 459, 489, 541, 548, 593, 620], "q = (1/2, 0, 1/2)": [284, 297, 300, 372, 438, 439, 499, 501, 523, 532, 581, 608]}, "dispersion_cm-1": {"(ζ, 0, 0)": {"ζ = 0": [0, 0, 0, 249, 294, 412, 505, 505, 559, 614, 616, 712], "ζ = 3/8*": [251, 259, 283, 378, 396, 410, 502, 515, 529, 542, 577, 648], "ζ = 3/4": [175, 198, 264, 284, 356, 402, 511, 513, 542, 552, 612, 651], "ζ = 9/8*": [117, 138, 172, 243, 289, 445, 506, 514, 554, 561, 644, 688], "ζ = 3/2": [273, 284, 302, 354, 417, 456, 459, 489, 541, 548, 593, 620]}, "(ζ, ζ, 0)": {"ζ = 0": [0, 0, 0, 249, 294, 412, 505, 505, 559, 614, 616, 712], "ζ = 1/6*": [179, 226, 290, 315, 366, 392, 518, 531, 531, 557, 584, 667], "ζ = 1/4": [264, 317, 346, 376, 387, 408, 494, 504, 543, 546, 565, 624], "ζ = 1/3*": [285, 357, 370, 380, 405, 409, 482, 506, 514, 551, 569, 613], "ζ = 1/2": [273, 284, 302, 354, 417, 456, 459, 489, 541, 548, 593, 620]}, "(0, 0, ζ)": {"ζ = 0": [0, 0, 0, 249, 249, 505, 505, 559, 559, 564, 614, 707], "ζ = 3/8*": [32, 32, 62, 247, 247, 505, 505, 547, 560, 560, 628, 705], "ζ = 3/4*": [61, 61, 117, 242, 242, 503, 503, 518, 561, 561, 650, 700], "ζ = 9/8*": [81, 81, 156, 238, 238, 495, 501, 501, 563, 563, 668, 692], "ζ = 3/2": [88, 88, 171, 235, 235, 485, 501, 501, 563, 563, 680, 684]}}, "density_of_states": {"bin_width_cm-1": 40, "percent_of_modes": [0, 0, 1, 2, 3, 3, 8, 8, 7, 9, 8, 2, 15, 17, 7, 6, 3, 1]}, "mean_frequency_cm-1": 434, "mean_frequency_by_element_cm-1": {"Li": 357, "Co": 359, "O": 511}, "debye_temperature_of_the_mean_frequency_K": 833, "widest_gap_cm-1": 0, "zero_point_energy_meV_per_atom": 80.8, "vibrational_free_energy_meV_per_atom": {"50 K": 81, "100 K": 80, "200 K": 76, "298 K": 67, "600 K": 3, "1000 K": -134}, "vibrational_entropy_J_per_K_mol_atoms": {"50 K": 0.2, "100 K": 1.4, "200 K": 6.6, "298 K": 12.5, "600 K": 26.8, "1000 K": 38.8}, "isochoric_heat_capacity_J_per_K_mol_atoms": {"50 K": 0.6, "100 K": 3.7, "200 K": 12.1, "298 K": 17.3, "600 K": 22.6, "1000 K": 24.1}, "isochoric_specific_heat_at_298_K_J_per_g_K": 0.709, "mean_on_site_force_constant_N_per_m": {"Li": 54, "Co": 523, "O": 259}, "rms_displacement_along_one_axis_at_298_K_Å": {"Li": 0.107, "Co": 0.049, "O": 0.062}, "rms_displacement_along_one_axis_at_0_K_Å": {"Li": 0.085, "Co": 0.032, "O": 0.048}, "rms_displacement_by_axis_at_298_K_Å": {"Li": {"c": 0.099, "perpendicular to c": 0.111}, "Co": {"c": 0.055, "perpendicular to c": 0.045}, "O": {"c": 0.065, "perpendicular to c": 0.06}}}, "measured": ["Measured: heat capacity 71.56 J/(mol K) (298.15 K, adiabatic calorimetry).", "Measured: highest zone-centre phonon 595 cm⁻¹ (rhombohedral layered, Raman spectroscopy).", "Measured: standard entropy 52.44 J/(mol K) (298.15 K, adiabatic calorimetry).", "Measured: standard entropy 13.11 J/(K·mol of atoms) (298.15 K, adiabatic calorimetry)."], "ground_state": {"method": "r²SCAN+U", "program": "dft", "energy_above_hull_meV_per_atom": 0, "magnetic_order": "none"}, "notes_on_the_results": {"notes": ["The zone's boundary is listed only where a wave doubles the cell. The softest mode there has 67% of its kinetic energy on Co and 33% on O, and moves the atoms mostly perpendicular to c.", "The spectrum has no gap wider than 6 cm⁻¹."]}, "run_times": {"this_property": ["r²SCAN+U single point, 34 runs: from 5 s (4 atoms, 512 k-points) to 29 s (16 atoms, 128 k-points) on 4 vCPUs (AMD EPYC), summing to 8.8 min.", "r²SCAN+U DFPT permittivity and Born charges with their ground state (4 atoms, 500 k-points, further k-points of its own for the field's response): 11 s on 4 vCPUs (AMD EPYC).", "phonopy, phonon spectrum and thermal properties from given force constants (4 atoms): 3 s on 4 vCPUs (AMD EPYC).", "phonopy, phonon density of states from given force constants (4 atoms): 2 s on 4 vCPUs (AMD EPYC).", "phonopy, phonon dispersion from given force constants (4 atoms): 2 s on 4 vCPUs (AMD EPYC).", "Together these used 36 vCPU-minutes."]}}